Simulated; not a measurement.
{"formula": "InGa3Te4", "space_group": "P6_3mc", "property": "spin–orbit splittings at the band edges", "method": {"name": "r²SCAN with spin–orbit coupling", "program": "dft", "known_error": "In our tests on 11 semiconductors with no atom heavier than tellurium, r²SCAN's split-off energies were typically 5% under the measured ones (in Carrier and Wei, arXiv:cond-mat/0403409), while its gaps are usually too narrow, and its spin splittings have had only one test against measurement (Sakano et al., arXiv:1205.3005)."}, "notes": ["The bands, and so the gap, were made self-consistent with spin–orbit coupling, with no atom moved.", "The remaining notes are on the crystal's structure and ground state.", "Without spin–orbit coupling, a narrow gap in r²SCAN+rVV10 of a compound of Sb, Te, Hg or Tl can be too wide as well as too narrow."], "caution": "Some of these results are doubtful; see the notes after them.", "values": {"r²SCAN_gap_without_the_coupling_eV": 0.58, "r²SCAN_gap_with_the_coupling_eV": 0.48, "valence_top_at": "Γ", "conduction_bottom_at": "M", "valence_spin_splitting_meV": 0, "valence_spin_splitting_coefficient_α_eV_Å": "under 0.05", "conduction_spin_splitting_meV": 0, "conduction_spin_splitting_coefficient_α_eV_Å": 0.21}, "structure": {"cell": {"a": 4.126, "c": 34.369}, "sites": [["In", "2a", 0, 0, 0], ["Ga", "2a", 0, 0, 0.0758], ["Ga", "2b", "1/3", "2/3", 0.2489], ["Ga", "2b", "1/3", "2/3", 0.3196], ["Te", "2a", 0, 0, 0.2131], ["Te", "2a", 0, 0, 0.3555], ["Te", "2b", "1/3", "2/3", 0.457], ["Te", "2b", "1/3", "2/3", 0.6119]], "relaxed_in": "r²SCAN+rVV10", "starting_structure": "a calculated one, made by putting other elements into a structure from the Materials Project or the Crystallography Open Database and relaxing it with the learned potential PET-OMat"}, "ground_state": {"method": "r²SCAN+rVV10", "program": "dft", "energy_above_hull_meV_per_atom": 17, "magnetic_order": "none"}, "notes_on_the_results": {"notes": ["r²SCAN's gap with the coupling, 0.48 eV, is well under HSE06's with spin–orbit coupling, 0.80, which can make the spin splittings many times too large.", "Without the coupling, neither edge is a threefold level that lies clear of the other bands, so no split-off energy is given.", "Spins at the valence edge: the band's two branches lie within 1 meV of each other. Near Γ they have no splitting that is linear in k, or one with a coefficient under 0.05 eV Å. The fit gives about 0.044, which is too small to be resolved here.", "Spins at the conduction edge: the band's two branches lie within 1 meV of each other. Near M they part by 2αk, with a linear coefficient α of 0.21 eV Å along [0 1 0] and next to nothing across it. The spins keep mostly to one axis, along [2 1 0]. Their component along it makes up 98% of their squared length, with each direction of k weighted by its splitting squared. The points that are equivalent to it, or nearly, have other axes, and over them all the share is 50%. Rashba's pattern makes up 65% of the spins' squared length, with the same weights."]}, "run_times": {"this_property": ["r²SCAN single point, 2 runs (16 atoms): 16 s (36 k-points) and 96 s (162 k-points) on 4 vCPUs.", "r²SCAN single point with band energies, 3 runs (16 atoms, 64 k-points): from 23 s (bands at 10 k-points) to 86 s (bands at 53 k-points) on 4 vCPUs, summing to 3.2 min.", "r²SCAN+SOC single point with band energies (16 atoms, 49 k-points, with a search for the band edges over many further k-points): 71 s on 16 vCPUs (AMD EPYC).", "Together these used 39 vCPU-minutes."]}}